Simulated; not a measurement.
{"formula": "Mn2NiPt8", "space_group": "C2/m", "property": "plasma frequency and Fermi velocity", "method": {"name": "r²SCAN", "program": "The DFT code and BoltzTraP2 26.3.1", "known_error": "In our tests on 28 metals, its plasma frequencies missed the measured ones by 13% in the median and were mostly too high, most of all in the magnets Fe and FeSn, at 1.7 and 2.6 times the measured."}, "notes": ["BoltzTraP2 interpolated the bands from 2740 irreducible k-points. The sums over the Fermi surface are at 300 K, without spin–orbit coupling. The plasma frequency is Drude's, unscreened. All electrons are taken to have one mean free path λ, which isn't calculated. Correlations that make electrons heavier are left out.", "These are the figures of the magnetic order that is given, and can change much with that order.", "The remaining notes are on the crystal's structure and ground state.", "r²SCAN can give a metal moments that are too large, or that the real one lacks, and can choose the wrong order."], "caution": "The crystal's structure or ground state is in some doubt; see the notes after the results.", "values": {"plasma_frequency_eV": 2.71, "rms_fermi_velocity_1e5_m_per_s": 2.27, "resistivity_times_mean_free_path_1e-16_ohm_m2": 18.4, "lowest_plasma_frequency_eV": 2.45, "highest_plasma_frequency_eV": 2.88, "resistivity_times_mean_free_path_along_best_axis_1e-16_ohm_m2": 15.7, "resistivity_times_mean_free_path_along_worst_axis_1e-16_ohm_m2": 22.8, "spin_polarisation_of_current_percent": 8}, "structure": {"cell": {"a": 14.005, "b": 3.91, "c": 6.165, "beta": 105.85}, "sites": [["Mn", "4i", 0.274, 0, 0.3579], ["Ni", "2a", 0, 0, 0], ["Pt", "4i", 0.0936, 0, 0.4465], ["Pt", "4i", 0.1801, 0, 0.9147], ["Pt", "4i", 0.3617, 0, 0.8109], ["Pt", "4i", 0.4534, 0, 0.2721]], "relaxed_in": "r²SCAN", "starting_structure": "a calculated one from the Alexandria database"}, "ground_state": {"method": "r²SCAN", "program": "dft", "energy_above_hull_meV_per_atom": 78, "magnetic_order": "ferrimagnetic"}, "notes_on_the_results": {"notes": ["The plasma frequency is 2.88 eV at 7° from [10−1], 2.78 along b and 2.45 at 28° from the normal to the ab plane, with a root mean square of 2.71.", "The resistivity times λ is 15.7 × 10⁻¹⁶ Ω m² along b, 18.1 along [10−1] and 22.8 at 22° from the normal to the ab plane, with a harmonic mean of 18.4.", "The mean plasma frequency is 1.99 eV for the majority spin and 1.84 eV for the minority spin, which add in squares. In these sums the two spins have 0.33 and 0.48 states per eV and atom, with root-mean-square velocities of 2.61 and 2.00 × 10⁵ m/s. With one relaxation time, the current's spin polarisation is 8%, in favour of the majority spin.", "The remaining notes are on the crystal's structure and ground state.", "In its magnetic order, a distortion shifts atoms by up to 0.02 Å, which is averaged out in the structure that is given."]}, "run_times": {"this_property": ["r²SCAN single point with band energies, 14 runs (11 atoms, 600 k-points, spin-polarised): from 58 s (bands at 315 k-points) to 4.1 min (bands at 316 k-points) on 16 vCPUs, summing to 23 min.", "BoltzTraP2, band interpolation and Boltzmann transport, 4 runs (11 atoms): from 5 s (16 bands, 384 irreducible k-points) to 35 s (16 bands, 2,740 irreducible k-points) on 4 vCPUs (Intel Xeon), summing to 53 s.", "Together these used 6.1 vCPU-hours."]}}